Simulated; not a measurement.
{"formula": "Gd3RuO7", "space_group": "Cmc2_1", "property": "a calculation that gave no result", "of": {"calculation": "a core-hole calculation", "settings": {"element": "O", "functional": "hse06"}}, "method": {"name": "a core-hole calculation in HSE06, for the crystal as relaxed in r²SCAN", "program": "dft"}, "notes": ["The remaining notes are on the crystal's structure and ground state.", "r²SCAN can choose the wrong magnetic order, or give one to a crystal that really has none."], "caution": "The crystal's structure or ground state is in some doubt; see the notes after the results.", "structure": {"cell": {"a": 10.626, "b": 7.397, "c": 7.38}, "sites": [["Gd", "4a", 0, 0.0333, 0], ["Gd", "8b", 0.2247, 0.2984, 0.2572], ["Ru", "4a", 0, 0.4988, 0.5088], ["O", "4a", 0, 0.416, 0.2586], ["O", "8b", 0.1255, 0.3063, 0.9695], ["O", "8b", 0.1304, 0.3254, 0.5485], ["O", "8b", 0.1327, 0.0243, 0.2569]], "relaxed_in": "r²SCAN", "starting_structure": "a calculated one from the Materials Project"}, "ground_state": {"method": "r²SCAN", "program": "dft", "energy_above_hull_meV_per_atom": 0, "magnetic_order": "ferrimagnetic", "kind_of_order_is_decided_in_this_method": false}, "notes_on_the_results": {"notes": ["The supercell needed more memory than a run is given here.", "The remaining notes are on the crystal's structure and ground state.", "The crystal's relaxation began in space group Cmcm with 22 atoms in the primitive cell, and didn't keep that symmetry.", "The magnetic order is undecided, since the lowest states are too close to rank with confidence.", "Without a U, the gap in r²SCAN of a compound with moments on an open d shell can be several times too narrow.", "The ground state leaves out spin–orbit coupling, which is strong on Ru, and can change or remove the moments, and with them the order and any gap."]}, "run_times": {"this_calculation": ["HSE06 single point (22 atoms, 32 k-points, spin-polarised): 1.9 min on 16 vCPUs (AMD EPYC).", "PBEsol+U DFPT permittivity and Born charges with their ground state (22 atoms, 120 k-points, 288-point k-mesh for the field's response in a reduced basis, spin-polarised): 15 min on 32 vCPUs (AMD EPYC).", "pydefect, image-charge correction: 2 s on 4 vCPUs (Intel Xeon).", "HSE06 ΔSCF core-level binding energy from a ground state and a core-hole run, out of memory (88 atoms, 8 k-points, spin-polarised): 40 s on 32 vCPUs (AMD EPYC).", "Together these used 8.7 vCPU-hours."]}}